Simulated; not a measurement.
{"formula": "YInSe3", "space_group": "R3m", "property": "relaxed structure and formation energy", "method": {"name": "r²SCAN+rVV10", "program": "dft", "known_error": "On layered crystals in our tests, it missed measured formation enthalpies by 0.08 eV per atom and volumes by 1.9% on average. Its competing phases and elements may have used any of our builds. Put on one zero, their energies agreed within 0.13 meV per atom in nine of ten, but about one magnetic run in fifty ended in another state."}, "notes": ["A learned potential took the relaxation's first steps, and DFT finished it. No distortion of lower symmetry was looked for, except any that an order of spins or orbitals brings, so the crystal may be unstable against one.", "The hull is built from a list of measured and predicted phases of these elements, in the same method. Most of those were relaxed by a learned potential and then loosely by DFT, which in a few left the potential's cell as it was.", "In our tests the cohesive energies of 22 transition metals missed by 0.4 eV per atom on average, and a compound carries its elements' errors in proportion.", "A label such as Se1 counts that element's sites, in the structure's order.", "The formation energy is relative to hcp Y (ferromagnetic in r²SCAN+rVV10, unlike the real metal; the moments lower that metal by about 40 meV per Y atom), fcc In and trigonal Se."], "caution": "Some of these results are doubtful; see the notes after them.", "structure": {"cell": {"a": 4.149, "c": 29.091}, "sites": [["Y", "3a", 0, 0, 0], ["In", "3a", 0, 0, 0.4783], ["Se", "3a", 0, 0, 0.3912], ["Se", "3a", 0, 0, 0.6185], ["Se", "3a", 0, 0, 0.8498]], "relaxed_in": "r²SCAN+rVV10", "before_relaxation": {"source": "a calculated one from the Alexandria database", "space_group": "R3m", "cell": {"a": 4.195, "c": 30.135}, "sites": [["Y", "3a", 0, 0, 0], ["In", "3a", 0, 0, 0.4745], ["Se", "3a", 0, 0, 0.3895], ["Se", "3a", 0, 0, 0.6203], ["Se", "3a", 0, 0, 0.846]]}}, "values": {"formation_energy_eV_per_atom": -1.404, "energy_above_hull_meV_per_atom": 29, "cohesive_energy_eV_per_atom": 4.42, "band_gap_eV": 1.05, "gap_is_direct": true, "least_direct_gap_eV": 1.05, "density_g_per_cm3": 5.06, "volume_Å3_per_atom": 28.91, "magnetic_order": "none", "dimensions_of_bonding": 2, "is_polar": true, "nearest_neighbours_Å": {"In–Se": 2.53, "Y–Se": 2.78}, "neighbours": {"Y": "6 Se (3 at 2.78 and 3 at 2.93 Å) [YSe₆ octahedron, angles 86 to 97°]", "In": "4 Se (1 at 2.53 and 3 at 2.64 Å) [InSe₄ tetrahedron, angles 104 to 115°]", "Se1": "1 In at 2.53 Å and 3 Y at 2.93 Å", "Se2": "3 Y at 2.78 Å", "Se3": "3 In at 2.64 Å"}, "lowest_mixture_of_other_formulas": [{"formula": "In2Se3", "space_group": "I4_1/amd", "share_of_atoms": 0.5, "formation_energy_eV_per_atom": -0.674, "structure_is_by_analogy": true}, {"formula": "Y2Se3", "space_group": "Fddd", "share_of_atoms": 0.5, "formation_energy_eV_per_atom": -2.192, "structure_is_from": "the Materials Project"}], "energy_above_that_mixture_meV_per_atom": 29}, "notes_on_the_results": {"notes": ["Through its 6 Se, Y shares edges with 6 Y, and corners with 3 In. Through its 4 Se, In shares corners with 3 Y and 6 In (In–Se–In 104°).", "The strongest bonds, judged by their lengths, form layers, and the shortest contact between those is Se–Se at 3.81 Å.", "Another structure of this formula, one from OQMD in space group R3m too, lies 3 meV per atom below the crystal, which counts as a tie, and has nearly the same volume.", "No moments survive from a start with parallel spins.", "The band gap is direct, at Γ.", "At its size, the gap in r²SCAN+rVV10 is typically 20 to 40% too narrow, by our tests, and can be under half the real one."]}, "run_times": {"relaxation_and_ground_state": ["The learned potential PET-MAD, first guess at the structure, which DFT may not use (5 atoms): 16 s on 4 vCPUs (Intel Xeon).", "r²SCAN+rVV10 single point (5 atoms, 100 k-points, spin-polarised): 9 s on 4 vCPUs (AMD EPYC).", "r²SCAN+rVV10 relaxation (5 atoms, 121 k-points, 7 steps): 17 s on 4 vCPUs (AMD EPYC).", "r²SCAN+rVV10 relaxation (5 atoms, 338 k-points, 2 steps): 8 s on 16 vCPUs (AMD EPYC).", "r²SCAN+rVV10 single point with band energies, 2 runs (5 atoms, 100 k-points): 7 s (bands at 3 k-points) and 10 s (bands at 59 k-points) on 4 vCPUs (AMD EPYC).", "Together these used 6.1 vCPU-minutes."]}}